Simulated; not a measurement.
{"formula": "SrLaAuGe", "space_group": "F-43m", "property": "orbital make-up of the electronic states", "method": {"name": "r²SCAN, with Löwdin's projections of the states", "program": "our DFT code", "known_error": "In our tests on 61 crystals, our DFT code and VASP agreed within 0.05 eV on a centre and 1 point on a share nine times in ten, but another choice of orbitals often changes a share by 10 to 60% of itself, and typically moves a centre by 0.1 eV, or by 0.3 for an early metal's d and 0.7 for a metal's p."}, "notes": ["Our DFT code projects the states on free atoms' orbitals, made orthogonal by Löwdin's method, and our own script averages over energy, so counts and shares are approximate.", "A shell's centre is the mean energy of the middle 80% of its filled states, over all its element's atoms, and its marks are the means around their 10% and 90% points. Its count includes its share of the bonds, so a formally empty shell has one too.", "Energies are from the Fermi level, and states are counted down to −12 eV, or −17 for La 5d, Ge 4s and Ge 4p. A shell may have gaps between its marks, so its centre is a mean and needn't be a level. Weight in a distant band can pull a mark far out, and the centre too.", "Densities of states are of both spins, and are converged to about 5%, except beside narrow peaks and in dips. Those at the Fermi level are averaged over about 0.1 eV, so beside a steep edge they take in its tail.", "The rest of the states lies in shells that aren't named, such as most elements' outer s, or in no orbital, as between the atoms. Most metals' empty p shells aren't projected on, so their neighbours' counts and shares take in part of that weight.", "The empty d shell of Sr is projected on for the shares, and not for the counts.", "The d shells of Sr and La are wide enough to take in part of the neighbours' states, so their weight in the filled states and at the Fermi level can be too high.", "The f shell of La is empty in the free atom, so its count is mixed in from other states, and its weight in the filled states and at the Fermi level depends much on the projection.", "These states are calculated without spin–orbit coupling, which would split Au 5d."], "caution": "The crystal's structure or ground state is in some doubt; see the notes after the results.", "structure": {"cell": {"a": 7.583}, "sites": [["Sr", "4a", 0, 0, 0], ["La", "4b", 0.5, 0.5, 0.5], ["Au", "4c", 0.25, 0.25, 0.25], ["Ge", "4d", 0.75, 0.75, 0.75]], "relaxed_in": "r²SCAN", "starting_structure": "a calculated one from the Alexandria database"}, "values": {"filled_shells": {"La 5d": {"electrons_per_atom": 2.1, "centre_eV": -2.56, "lower_mark_eV": -6.2, "upper_mark_eV": -0.8}, "La 4f": {"electrons_per_atom": 0.2, "centre_eV": -1.63, "lower_mark_eV": -4.8, "upper_mark_eV": -0.3}, "Au 5d": {"electrons_per_atom": 9.7, "centre_eV": -4.72, "lower_mark_eV": -4.9, "upper_mark_eV": -4.4}, "Ge 4s": {"electrons_per_atom": 1.6, "centre_eV": -7.99, "lower_mark_eV": -8.2, "upper_mark_eV": -6.2}, "Ge 4p": {"electrons_per_atom": 3.4, "centre_eV": -1.48, "lower_mark_eV": -3.5, "upper_mark_eV": -0.7}}, "states_at_the_fermi_level_per_eV_per_atom": 0.055, "mean_states_per_eV_per_atom_in_ranges_from_the_fermi_level": {"−1.5 to 0 eV": 0.57, "−0.3 to 0 eV": 0.11, "0 to 0.3 eV": 0.11, "0 to 1.5 eV": 1.0}, "shares_at_the_fermi_level_percent": {"Ge 4p": 27, "La 5d": 26, "Sr 4d": 13, "La 4f": 10, "Ge 4s": 5, "Au 5d": 2, "the rest": 16}, "states_at_the_fermi_level_per_eV_per_atom_of_its_element": {"Sr 4d": 0.03, "La 5d": 0.058, "La 4f": 0.023, "Au 5d": 0.004, "Ge 4s": 0.01, "Ge 4p": 0.06}}, "ground_state": {"method": "r²SCAN", "program": "our DFT code", "energy_above_hull_meV_per_atom": 83, "magnetic_order": "none"}, "notes_on_the_results": {"notes": ["Within 1.5 eV of the Fermi level the density of states, per eV and atom and averaged over about 0.1 eV, is highest (2.75) at the upper end of that range. Within 1.5 eV of the Fermi level it is lowest (0.032) at +0.05 eV.", "The remaining notes are on the crystal's structure and ground state.", "The ground state's bands, in r²SCAN, touch or overlap only slightly, and that functional can close a real gap."]}, "run_times": {"this_property": ["Our DFT code, r²SCAN single point with density of states, 2 runs (4 atoms, 8×8×8 k-mesh, 15×15×15 k-mesh for the density of states): 24 s each on 4 vCPUs (Intel Xeon).", "Of these, the runs added for the analysis of the shells (methods run: r²SCAN) used 96 vCPU-seconds.", "Of these, the runs added for the analysis of the Fermi level (methods run: r²SCAN) used 96 vCPU-seconds.", "A calculation may also rest on runs that weren't added for it."]}}